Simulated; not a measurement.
{"formula": "Ir2Al2Si", "space_group": "P-3m1", "property": "band gap", "method": {"name": "HSE06, without phonons or spin–orbit coupling", "program": "dft", "known_error": "In our tests HSE06 closed several narrow gaps, of up to 0.3 eV, and an optical one of 0.75 eV. A zero can also be false where the real crystal has a lower symmetry."}, "structure": {"cell": {"a": 4.076, "c": 5.216}, "sites": [["Ir", "2d", "1/3", "2/3", 0.1532], ["Al", "2d", "1/3", "2/3", 0.6353], ["Si", "1a", 0, 0, 0]], "relaxed_in": "r²SCAN", "starting_structure": "a calculated one from the Alexandria database"}, "values": {"band_gap_eV": 0.0, "band_gap_with_spin_orbit_eV": null}, "ground_state": {"method": "r²SCAN", "program": "dft", "energy_above_hull_meV_per_atom": 60, "band_gap_eV": 0.0, "band_gap_with_spin_orbit_eV": 0.0, "magnetic_order": "none"}, "notes_on_the_results": {"notes": ["HSE06 with spin–orbit coupling wasn't run, since so plain a metal would have no gap with it either."]}, "run_times": {"this_property": ["HSE06 single point with band energies (5 atoms, 240 k-points, bands at 5 k-points): 12 s on 16 vCPUs (AMD EPYC)."]}}